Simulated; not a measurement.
{"formula": "HoAu3Al7", "space_group": "R-3c", "property": "Bader charges", "method": {"name": "r²SCAN, with Bader's analysis of the density", "program": "our DFT code", "known_error": "In our tests on ten compounds of lanthanides with 4f in the core, our DFT code's charge on the lanthanide was 0.03 to 0.08 e higher than VASP's, and no other element's differed by more."}, "notes": ["Sites are numbered by element in the order of the structure's list, and are given only where an element's atoms differ by 0.05 e or more.", "A Bader charge is not an oxidation state: in a salt it's usually smaller, and in an alloy it also counts how the atoms share the space.", "Our own script averages the atoms' charges, and gives any maximum of the density on a bond between two like atoms of a non-metal or metalloid to those atoms.", "Electrons between the atoms, as in an electride, count as an atom's unless the density has a maximum there.", "The values leave out spin–orbit coupling.", "The remaining notes are on the crystal's structure and ground state.", "Ho is calculated as trivalent, with its 4f electrons held in the core, so their moment and levels are left out. Its PAW file is pslibrary's, regenerated with an added f projector that was set by agreement with VASP.", "The ground state's values with spin–orbit coupling are our DFT code's without it, plus the changes that VASP finds in r²SCAN, since our DFT code can't add it with our PAW files that hold 4f electrons in the core."], "structure": {"cell": {"a": 8.04, "c": 20.932}, "sites": [["Ho", "6b", 0, 0, 0], ["Au", "18e", 0.3255, 0, 0.25], ["Al", "6a", 0, 0, 0.25], ["Al", "36f", 0.01, 0.2052, 0.1371]], "relaxed_in": "r²SCAN", "starting_structure": "a measured one from the Crystallography Open Database"}, "values": {"mean_charges_e": {"Ho": 1.64, "Au": -3.73, "Al": 1.36}, "charges_of_unlike_sites_e": {"Al1": 1.3, "Al2": 1.38}, "mean_basin_volumes_Å3": {"Ho": 16.6, "Au": 36.0, "Al": 10.1}}, "ground_state": {"method": "r²SCAN", "program": "our DFT code", "energy_above_hull_meV_per_atom": 0, "magnetic_order_without_4f_moments": "none"}, "run_times": {"this_property": ["Our DFT code, r²SCAN single point with Bader charges (22 atoms, 6×6×6 k-mesh): 24 s on 16 vCPUs (AMD EPYC)."]}}